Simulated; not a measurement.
{"formula": "La4Bi3", "space_group": "I-43d", "property": "a calculation that gave no result", "of": {"calculation": "magnetocrystalline anisotropy", "settings": {"functional": "r2SCAN", "self-consistent": false}}, "method": {"name": "magnetocrystalline anisotropy, for the crystal as relaxed in r²SCAN+rVV10", "program": "dft"}, "caution": "The crystal's structure or ground state is in some doubt; see the notes after the results.", "structure": {"cell": {"a": 9.86}, "sites": [["La", "16c", 0.0707, 0.0707, 0.0707], ["Bi", "12a", 0.375, 0, 0.25]], "relaxed_in": "r²SCAN+rVV10", "starting_structure": "a calculated one from the Materials Project"}, "ground_state": {"method": "r²SCAN+rVV10", "program": "dft", "energy_above_hull_meV_per_atom": 16, "magnetic_order": "ferromagnetic"}, "notes_on_the_results": {"notes": ["No orbital moments are given, since the spins' response to spin–orbit coupling could not be solved. By its cubic symmetry the crystal has no anisotropy of second order.", "The remaining notes are on the crystal's structure and ground state.", "DFT often gives a metal weak moments that the real one lacks, so this one's may not be real."]}, "run_times": {"this_calculation": ["r²SCAN single point with force-theorem magnetic anisotropy, stopped by an error (14 atoms, 5×5×5 k-mesh, spin-polarised): 94 s on 16 vCPUs (AMD EPYC)."]}}